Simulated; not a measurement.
{"material": "amorphous Hf₆₇Al₂₃Mg₁₀ oxide", "family": "amorphous high-κ oxides", "design": {"base": "Hf", "second": "Al", "second_percent": 23, "third": "Mg", "third_percent": 10, "fourth": null, "fourth_percent": 0, "nitrogen": 0}, "nominal_atomic_percent": {"Al": 8.26, "Hf": 24.06, "Mg": 3.59, "O": 64.09}, "method": "One cell of this glass, which learned potentials quenched from the melt and DFT then relaxed. One cell's values scatter about the glass's. Springs kept the hot anions from pairing. So fast a quench leaves more disorder than a real glass has, and the composition may really crystallise or unmix. VASP then calculated the cells in r²SCAN+rVV10 at one k-point, without spin. A cell counts as relaxed if no force is over 0.15 eV/Å. A learned potential proposes how the ions follow a strain or a field, and directions in which it slides are pinned. That can leave one cell's modulus a fifth too high. The moduli are Voigt's averages, an upper bound. Neighbours are counted within 1.32 times the cation's usual distance to its three nearest anions, and their means are over the cations. The mean bond length averages each kind of bond's median. The formation energy is from the elements' crystals and molecules, whose runs had their own cutoff and k-meshes, with no correction. The electrons' responses are plain r²SCAN's. The spectrum is of independent electrons on a finer mesh, with the empty bands raised by HSE06's shift. Tauc's line is fitted where α is 30,000 to 200,000 per cm, and no gap is given where it ends well below the cells' lowest transitions. The index is at 633 nm, from ε∞ in a finite field, with that spectrum's dispersion.", "check_against_measurements": {"summary": "Against measurements on dense films and bulk glasses of oxides and oxynitrides, this method's mean error, and its root-mean-square error in a change, were: density 1% low and 5% (45 cases); Young's modulus 18% low and 21% (29 cases); index 1% high and 3% (34 cases); dielectric constant κ 3% low and 37% (76 cases); Tauc gap 13% low and 23% (31 cases, and 1 with no value). Over amorphous materials of all sorts, they were 1% high and 2% for 50 bond lengths, and 1% high and 13% for 53 coordination numbers. No formation energy or thermal conductivity was compared.", "properties": {"density": {"bar": "met", "least_change_taken_as_resolved": "12%"}, "Young's modulus": {"bar": "missed, with an error in a change of 21% (23% among films), against a bar of 11% and 64% for predicting no change", "least_change_taken_as_resolved": "26%"}, "refractive index": {"bar": "missed, with an error in a change of 4.1% among films, against a bar of 3.5% and 19% for predicting no change", "least_change_taken_as_resolved": "7%"}, "dielectric constant κ": {"bar": "missed, with an error in a change of 37% (45% among films), against a bar of 15% and 90% for predicting no change", "least_change_taken_as_resolved": "57%"}, "Tauc gap": {"bar": "missed, with an error in a change of 23%, against a bar of 9% and 39% for predicting no change", "least_change_taken_as_resolved": "26%"}, "mean bond length": {"bar": "missed, with an error in a change of 2.7% among films, against a bar of 2% and 22% for predicting no change", "least_change_taken_as_resolved": "4%"}, "mean coordination number": {"bar": "missed, with an error in a change of 13% (15% among films), against a bar of 10% and 69% for predicting no change", "least_change_taken_as_resolved": "17%"}}}, "atoms_in_the_cell": {"Al": 8, "Hf": 24, "Mg": 3, "O": 63}, "density_g_per_cm3": 8.016, "youngs_modulus_gpa": 150.727, "mean_coordination": 5.886, "mean_bond_length_angstrom": 2.06, "formation_energy_ev_per_atom": -3.589, "static_dielectric_constant": 17.26, "refractive_index": 1.994, "tauc_gap_ev": 5.824, "bulk_modulus_gpa": 137.221, "shear_modulus_gpa": 57.227, "electronic_dielectric_constant": 3.875, "hse06_gap_between_levels_at_gamma_ev": 5.84, "failures": [], "structure_from_the_learned_potential": {"cubic_cell_side_angstrom": 10.53, "positions_angstrom": {"Al": [[0.774, 2.902, 5.178], [5.764, 7.208, 4.773], [4.965, 5.099, 1.44], [6.676, 6.915, 7.384], [1.931, 2.828, 7.922], [6.145, 2.525, 2.775], [3.405, 9.547, 5.059], [10.296, 6.74, 8.058]], "Hf": [[4.544, 2.446, 10.215], [4.853, 9.646, 7.866], [10.195, 3.47, 9.646], [4.88, 4.167, 7.43], [9.07, 8.43, 5.747], [3.494, 4.699, 4.314], [10.422, 5.952, 1.208], [3.169, 7.012, 6.887], [8.268, 8.581, 2.59], [0.346, 5.906, 4.487], [5.408, 10.248, 0.655], [2.977, 7.76, 2.447], [7.829, 5.369, 2.994], [1.807, 8.087, 9.854], [8.094, 9.18, 9.208], [8.332, 1.045, 4.387], [0.963, 0.114, 3.676], [4.565, 1.769, 5.243], [8.525, 4.079, 6.577], [7.411, 5.103, 9.557], [1.466, 0.558, 0.309], [7.177, 1.437, 8.078], [0.305, 0.2, 7.563], [8.529, 0.764, 1.148]], "Mg": [[4.775, 7.477, 10.276], [0.482, 3.064, 2.344], [2.563, 4.984, 9.897]], "O": [[5.81, 2.433, 6.78], [1.036, 1.773, 9.067], [5.584, 1.728, 1.298], [1.542, 7.045, 8.046], [9.589, 10.324, 2.792], [8.348, 2.053, 6.159], [2.861, 8.999, 6.659], [8.42, 3.057, 8.558], [4.063, 5.918, 2.754], [6.913, 9.995, 1.97], [6.79, 7.096, 3.318], [6.759, 5.135, 7.457], [4.547, 3.111, 3.619], [8.938, 9.312, 0.524], [10.097, 1.855, 0.548], [1.049, 9.831, 9.17], [1.212, 6.579, 2.632], [0.893, 4.255, 0.654], [2.236, 6.157, 5.264], [4.364, 8.193, 4.336], [1.186, 1.932, 6.595], [1.183, 4.267, 8.545], [7.907, 9.61, 4.515], [3.832, 4.041, 0.628], [6.949, 9.946, 7.573], [9.101, 0.456, 8.289], [5.988, 3.557, 9.27], [2.067, 8.968, 3.837], [7.257, 7.422, 5.85], [6.368, 4.25, 2.211], [1.674, 9.165, 1.112], [10.163, 6.738, 6.205], [9.54, 8.473, 7.836], [5.218, 0.841, 8.941], [10.353, 4.238, 5.768], [1.627, 3.9, 3.953], [3.599, 8.648, 9.154], [5.145, 7.713, 7.241], [10.356, 1.882, 4.133], [9.569, 7.558, 3.964], [8.627, 6.812, 1.636], [7.536, 7.125, 8.89], [6.071, 8.95, 9.809], [3.404, 0.787, 0.196], [6.303, 1.466, 4.235], [1.492, 1.295, 2.182], [3.826, 5.642, 8.309], [9.821, 4.798, 2.954], [5.908, 5.942, 0.208], [2.802, 0.729, 4.633], [3.472, 3.445, 6.029], [8.855, 4.575, 0.305], [3.528, 2.976, 8.542], [7.765, 4.733, 4.851], [10.415, 10.079, 5.625], [7.999, 2.095, 2.614], [4.766, 10.443, 5.994], [2.886, 6.735, 0.421], [4.852, 5.733, 5.572], [9.287, 5.249, 8.251], [4.434, 8.716, 1.443], [7.395, 0.688, 10.059], [0.054, 6.922, 9.989]]}}, "structure_relaxed_by_dft": {"cubic_cell_side_angstrom": 10.495, "positions_angstrom": {"Al": [[0.775, 2.892, 5.145], [5.747, 7.168, 4.767], [4.944, 5.085, 1.436], [6.666, 6.891, 7.366], [1.935, 2.833, 7.861], [6.131, 2.513, 2.768], [3.382, 9.528, 5.042], [10.26, 6.715, 8.039]], "Hf": [[4.532, 2.44, 10.182], [4.841, 9.616, 7.84], [10.172, 3.447, 9.607], [4.864, 4.163, 7.405], [9.037, 8.41, 5.732], [3.478, 4.683, 4.307], [10.401, 5.926, 1.209], [3.156, 7.011, 6.874], [8.222, 8.542, 2.581], [0.34, 5.892, 4.481], [5.38, 10.215, 0.638], [2.97, 7.732, 2.463], [7.807, 5.335, 2.962], [1.789, 8.063, 9.837], [8.071, 9.157, 9.18], [8.315, 1.034, 4.379], [0.948, 0.105, 3.645], [4.558, 1.763, 5.224], [8.497, 4.072, 6.556], [7.402, 5.082, 9.535], [1.459, 0.562, 0.305], [7.155, 1.438, 8.052], [0.316, 0.2, 7.532], [8.482, 0.762, 1.153]], "Mg": [[4.745, 7.444, 10.231], [0.47, 3.055, 2.334], [2.552, 4.967, 9.865]], "O": [[5.793, 2.437, 6.754], [1.053, 1.773, 9.025], [5.592, 1.718, 1.286], [1.533, 7.026, 8.025], [9.536, 10.303, 2.781], [8.323, 2.045, 6.148], [2.828, 9.0, 6.648], [8.4, 3.047, 8.537], [4.061, 5.897, 2.756], [6.88, 9.96, 1.961], [6.756, 7.056, 3.304], [6.747, 5.119, 7.439], [4.539, 3.102, 3.608], [8.911, 9.28, 0.529], [10.058, 1.837, 0.53], [1.052, 9.801, 9.142], [1.212, 6.565, 2.63], [0.903, 4.235, 0.642], [2.228, 6.142, 5.256], [4.336, 8.151, 4.345], [1.18, 1.916, 6.555], [1.18, 4.261, 8.496], [7.865, 9.569, 4.498], [3.815, 4.028, 0.627], [6.938, 9.917, 7.532], [9.084, 0.464, 8.269], [5.982, 3.535, 9.241], [2.047, 8.931, 3.85], [7.239, 7.39, 5.829], [6.336, 4.227, 2.19], [1.645, 9.145, 1.129], [10.102, 6.696, 6.197], [9.53, 8.459, 7.804], [5.196, 0.842, 8.909], [10.317, 4.216, 5.742], [1.624, 3.892, 3.928], [3.577, 8.599, 9.105], [5.139, 7.688, 7.211], [10.317, 1.886, 4.104], [9.541, 7.538, 3.952], [8.604, 6.783, 1.628], [7.537, 7.106, 8.861], [6.04, 8.913, 9.752], [3.403, 0.771, 0.204], [6.286, 1.445, 4.217], [1.485, 1.307, 2.169], [3.821, 5.637, 8.301], [9.799, 4.779, 2.946], [5.889, 5.925, 0.206], [2.793, 0.733, 4.595], [3.438, 3.431, 6.019], [8.831, 4.543, 0.33], [3.516, 2.969, 8.516], [7.732, 4.706, 4.822], [10.351, 10.077, 5.582], [7.978, 2.113, 2.61], [4.752, 10.405, 5.968], [2.874, 6.707, 0.43], [4.841, 5.696, 5.571], [9.256, 5.225, 8.239], [4.402, 8.682, 1.428], [7.365, 0.656, 10.015], [0.043, 6.898, 9.954]]}}, "run_times": ["melt and quench on the learned potential PET-MAD-S 1.6, 3 runs (97 to 100 atoms): 5,415 to 5,777 s each on 4 vCPUs (Intel Xeon).", "r²SCAN+rVV10 relaxation in VASP, 6 runs (97 to 100 atoms): 268 to 556 s each on 16 vCPUs (AMD EPYC, Intel Xeon).", "r²SCAN response to a field in VASP, 4 runs (98 to 100 atoms): 794 to 1,299 s each on 16 vCPUs (AMD EPYC, Intel Xeon).", "r²SCAN+rVV10 force constants in VASP, 4 runs (98 to 100 atoms): 288 to 723 s each on 16 vCPUs (AMD EPYC).", "r²SCAN+rVV10 elastic constants in VASP, 6 runs (97 to 100 atoms): 693 to 1,341 s each on 16 vCPUs (AMD EPYC, Intel Xeon).", "HSE06 levels in VASP, 4 runs (98 to 100 atoms): 155 to 241 s each on 16 vCPUs (AMD EPYC).", "r²SCAN optical spectrum in VASP, 4 runs (98 to 100 atoms): 534 to 723 s each on 16 vCPUs (AMD EPYC, Intel Xeon).", "melt and quench on the learned potential PET-MAD-S 1.6 (with VASP's single points, to correct its pressure), 3 runs (98 to 100 atoms): 6,756 to 7,122 s each on 4 vCPUs (AMD EPYC, Intel Xeon)."]}